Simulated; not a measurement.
{"formula": "Hf3O3N2", "space_group": "Cm", "property": "lattice thermal conductivity", "of": {"temperature_K": 300}, "method": {"name": "the phonons' Boltzmann equation with three-phonon, four-phonon and isotope scattering, and wave-like tunnelling between branches, on forces from r²SCAN", "program": "The DFT code, phono3py 4.13 and FourPhonon 1.3, with our own scripts for the force constants", "known_error": "In our test of r²SCAN near 300 K on 44 crystals that are bonded in three dimensions, it lay typically 13% above single crystals' measured values and 50% above polycrystals', and one in ten was off by a factor of 2."}, "notes": ["The conductivity is a mean over directions, for the perfect lattice as it is at 0 K, whether or not that survives to this temperature.", "The force constants were fitted to the forces in 142 randomly displaced supercells, with Born charges found by perturbation theory with r²SCAN.", "The strongest bonds set the cubic forces' share, which says little of a loosely held atom.", "The carriers' medians are weighted by the heat that each mode carries, and that of the free path needn't be the product of the other two. These medians follow whichever modes still carry the heat, so more scattering can raise them.", "Branches are counted from the lowest at each wavevector.", "The phonons' mesh has 550 wavevectors, and a listed mode's share of the heat is that of all its equivalent wavevectors together. The modes nearest Γ also stand for the longer waves that the mesh misses, so their shares, and those of the lowest frequencies, depend on the mesh.", "Tunnelling between branches is in the conductivity, and is left out of the shares of the heat and of the medians.", "The crystal is taken as perfectly ordered, and any mixing of its elements on one kind of site, as in a solid solution, would usually lower the conductivity, and greatly if their masses differ widely.", "An element's sites are numbered in the order in which the structure lists them.", "Wavevectors q are in the reciprocal axes of the conventional cell.", "The values leave out spin–orbit coupling.", "The remaining notes are on the crystal's structure and ground state.", "The gap in r²SCAN is typically 20 to 30% too narrow, by our tests."], "caution": "The crystal's structure or ground state is in some doubt; see the notes after the results.", "structure": {"cell": {"a": 10.465, "b": 4.037, "c": 10.541, "beta": 90.37}, "sites": [["Hf", "2a", 0, 0, 0], ["Hf", "2a", 0.0023, 0, 0.378], ["Hf", "2a", 0.0527, 0, 0.6809], ["Hf", "2a", 0.6686, 0, 0.1891], ["Hf", "2a", 0.7135, 0, 0.5004], ["Hf", "2a", 0.7164, 0, 0.8716], ["O", "2a", 0.1076, 0, 0.1846], ["O", "2a", 0.1689, 0, 0.866], ["O", "2a", 0.8147, 0, 0.3211], ["O", "2a", 0.8191, 0, 0.0563], ["O", "2a", 0.9043, 0, 0.5531], ["O", "2a", 0.9083, 0, 0.8248], ["N", "2a", 0.1591, 0, 0.5114], ["N", "2a", 0.5565, 0, 0.3553], ["N", "2a", 0.5621, 0, 0.0102], ["N", "2a", 0.6225, 0, 0.6931]], "relaxed_in": "r²SCAN", "starting_structure": "a calculated one from the Alexandria database"}, "values": {"conductivity_W_per_m_K": 15, "conductivity_by_axis_W_per_m_K": {"a": 11, "b": 16, "c": 17}, "isotopically_pure_conductivity_W_per_m_K": 15, "conductivity_in_100_nm_grains_W_per_m_K": 7.0, "conductivity_by_axis_within_one_100_nm_grain_W_per_m_K": {"a": 4.9, "b": 8.2, "c": 8.0}, "frequency_below_which_heat_is_carried_in_100_nm_grains_cm-1": {"50%": 82, "90%": 199}, "percent_of_heat_by_the_lowest_three_branches_in_100_nm_grains": 52, "lattice_thermal_diffusivity_mm2_per_s": 6.5, "isochoric_heat_capacity_MJ_per_m3_K": 2.25, "heat_carriers": {"median_free_path_nm": 120, "median_speed_km_per_s": 2.8, "median_lifetime_ps": 34, "percent_of_heat_capacity_that_carries_half_the_heat": 0.77}, "frequency_below_which_heat_is_carried_cm-1": {"50%": 55, "90%": 150}, "percent_of_heat_by_frequency_cm-1": {"0 to 20": 8, "20 to 40": 26, "40 to 60": 22, "60 to 80": 14, "80 to 100": 11, "100 to 120": 4, "120 to 140": 3, "140 to 160": 4, "160 to 180": 2, "180 to 200": 1, "over 200": 5}, "percent_of_heat_by_branch": {"1": 31, "2": 23, "3": 18, "4": 5, "5": 6, "6": 1, "7 to 48": 16}, "modes_that_carry_the_most_heat": [{"branch": 2, "at": "q = (0, 0, 1/5)", "equivalent_wavevectors": 2, "frequency_cm-1": 22, "speed_km_per_s": 3.5, "lifetime_ps": 350, "percent_of_heat": 3.4}, {"branch": 1, "at": "q = (0, 1/11, 0)", "equivalent_wavevectors": 2, "frequency_cm-1": 15, "speed_km_per_s": 2.2, "lifetime_ps": 660, "percent_of_heat": 3.3}, {"branch": 1, "at": "q = (1/5, 0, 0)", "equivalent_wavevectors": 2, "frequency_cm-1": 13, "speed_km_per_s": 2.0, "lifetime_ps": 1000, "percent_of_heat": 3.2}, {"branch": 2, "at": "q = (0, 1/11, 0)", "equivalent_wavevectors": 2, "frequency_cm-1": 26, "speed_km_per_s": 3.3, "lifetime_ps": 220, "percent_of_heat": 2.4}, {"branch": 3, "at": "q = (1/5, 0, 0)", "equivalent_wavevectors": 2, "frequency_cm-1": 38, "speed_km_per_s": 6.0, "lifetime_ps": 81, "percent_of_heat": 2.3}, {"branch": 1, "at": "q = (1/5, 0, 1/5)", "equivalent_wavevectors": 2, "frequency_cm-1": 26, "speed_km_per_s": 3.1, "lifetime_ps": 270, "percent_of_heat": 1.9}, {"branch": 3, "at": "q = (0, 1/11, 1/5)", "equivalent_wavevectors": 4, "frequency_cm-1": 60, "speed_km_per_s": 5.7, "lifetime_ps": 35, "percent_of_heat": 1.8}, {"branch": 3, "at": "q = (1/5, 1/11, 0)", "equivalent_wavevectors": 4, "frequency_cm-1": 54, "speed_km_per_s": 5.3, "lifetime_ps": 39, "percent_of_heat": 1.7}], "heat_capacity_weighted_anharmonic_linewidth_percent_of_frequency": 1.4, "cubic_forces_at_classical_thermal_displacements_percent_of_harmonic": 12, "four_phonon_percent_of_heat_carrying_phonons_scattering": 5, "tunnelling_percent_of_conductivity": 2}, "ground_state": {"method": "r²SCAN", "program": "dft", "energy_above_hull_meV_per_atom": 20, "magnetic_order": "none"}, "notes_on_the_results": {"notes": ["The conductivity would be 5% higher without four-phonon scattering, and unchanged in the relaxation-time approximation.", "Our own correction for the longest sound waves, which phono3py's mesh samples poorly, gives 15% of the conductivity.", "The grains' walls are taken to scatter every phonon. The conductivity in grains includes 0.33 W/(m K) of tunnelling, which was calculated again with the walls' scattering added to the modes' widths. The values by axis within one grain include tunnelling.", "By the fitted force constants, the lowest optical mode at Γ is 90 cm⁻¹, moving the atoms mostly along b, with 91% of its kinetic energy on Hf (31% on Hf1 and 23% on Hf5); and the lowest mode of the waves that double the cell, at the zone-boundary point q = (1, 0, 0), is 44 cm⁻¹, moving the atoms mostly along b, with 92% of its kinetic energy on Hf (17% on Hf4 and 15% on Hf2). A mode can be low because its atoms are heavy, so these shares needn't show which atom is held most loosely.", "A separate calculation of its harmonic spectrum, by frozen waves, found no imaginary mode at its own wavevectors.", "The remaining notes are on the crystal's structure and ground state.", "The crystal lies 20 meV per atom above another structure of this formula, one from our own calculations in space group Cmc2_1."]}, "run_times": {"this_property": ["Drawing of randomly displaced supercells: 2 s on 4 vCPUs (AMD EPYC).", "r²SCAN single point, 28 runs: from 17 s (48 atoms, 3 k-points) to 51 s (64 atoms, 4 k-points) on 4 vCPUs (AMD EPYC), summing to 18 min.", "r²SCAN single point, 118 runs: from 13 s (80 atoms, 3 k-points) to 49 s (80 atoms, 12 k-points) on 16 vCPUs (AMD EPYC), summing to 42 min.", "r²SCAN DFPT permittivity and Born charges with their ground state (16 atoms, 48 k-points, further k-points of its own for the field's response): 32 s on 16 vCPUs (AMD EPYC).", "phono3py and FourPhonon, phonon Boltzmann transport with three-phonon scattering and randomly sampled four-phonon processes, after a fit of force constants to given forces (16 atoms, 550 three-phonon q-points): 10 min on 16 vCPUs (Intel Xeon).", "Together these used 15 vCPU-hours."]}}